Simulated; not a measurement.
{"formula": "Ta2Pt3Se8", "space_group": "Pbam", "property": "self-trapping of a carrier as a small polaron", "of": {"carrier": "electron"}, "method": {"name": "r²SCAN supercell at one k-point, searched from several distortions in PBEsol, with the carrier's self-interaction avoided by taking its energy from an orbital of the distorted, neutral cell and its forces from a run with a twentieth of it", "program": "VASP 6.6.1, with our DFT code for the permittivities", "known_error": "In 34 cases in oxides and halides, of which only three were free holes, it agreed with measurement on whether a carrier traps itself."}, "notes": ["A starting distortion around a single atom was calculated for Ta and Pt, and for no other element.", "Only a few of the crystal's bonds and sites were distorted, so a trap elsewhere isn't ruled out.", "The values leave out spin–orbit coupling."], "structure": {"cell": {"a": 11.07, "b": 15.297, "c": 3.587}, "sites": [["Pt", "2a", 0, 0, 0], ["Pt", "4g", 0.1441, 0.2778, 0], ["Ta", "4h", 0.2006, 0.8749, 0.5], ["Se", "4g", 0.0308, 0.8418, 0], ["Se", "4g", 0.2216, 0.9996, 0], ["Se", "4h", 0.0667, 0.3747, 0.5], ["Se", "4h", 0.2347, 0.7085, 0.5]], "relaxed_in": "r²SCAN", "starting_structure": "a calculated one from the Materials Project"}, "values": {"trapping_energy_eV": 0.0}, "ground_state": {"method": "r²SCAN", "program": "our DFT code", "energy_above_hull_meV_per_atom": 0, "magnetic_order": "none"}, "notes_on_the_results": {"notes": ["The supercell has 78 atoms, and its images lie 10.8 Å apart. In that cell, at one mean-value k-point, away from Γ, VASP relaxed four starting distortions with PBEsol, in which none bound the electron, and then the likeliest of them with r²SCAN. In r²SCAN, at that k-point, the undistorted cell's lowest empty orbital is 51% on Ta, 27% on Se and 22% on Pt, counting only what lies within spheres about the atoms, which would miss much of it if it is s-like.", "No self-trapped electron was found. From the likeliest starting structure it spread too far to count as localised in both functionals, even when the forces that it exerts on the atoms were artificially increased. So the trapping energy is given as 0. A large polaron, wider than the cell, isn't ruled out.", "The remaining notes are on the crystal's structure and ground state.", "At its size, the gap in r²SCAN is typically 20 to 40% too narrow, by our tests, and can be under half the real one."]}, "run_times": {"this_property": ["Our DFT code, r²SCAN single point (26 atoms, 20 k-points): 24 s on 4 vCPUs (AMD EPYC).", "Our DFT code, r²SCAN DFPT Γ-point phonons, permittivity and Born charges with their ground state (26 atoms, 40 k-points, further k-points of its own for the field's response): 15 s on one H100 GPU.", "pydefect, finite-size charge corrections: 2 s on 4 vCPUs (Intel Xeon)."]}}